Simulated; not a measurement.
{"formula": "Zn2GaPN4", "space_group": "I-4", "property": "electric field gradients and quadrupole couplings", "method": {"name": "r²SCAN", "program": "dft", "known_error": "In our tests on 74 crystals, 83 quadrupole couplings of various elements lay typically 10% from the measured ones, and within 25% four times in five, though small ones can be far off."}, "notes": ["The gradients are for atoms at rest. Vzz is the tensor's principal value of largest size. A coupling is the size of eQVzz/h, for the isotope's tabulated quadrupole moment Q (Stone, IAEA, INDC(NDS)-0833, 2021). A site's number counts its element's sites in the structure's order.", "The remaining notes are on the crystal's structure and ground state.", "The gap in r²SCAN is typically 20 to 30% too narrow, by our tests."], "caution": "The crystal's structure or ground state is in some doubt; see the notes after the results.", "structure": {"cell": {"a": 4.471, "c": 8.479}, "sites": [["Zn", "2a", 0, 0, 0], ["Zn", "2c", 0, 0.5, 0.25], ["Ga", "2b", 0, 0, 0.5], ["P", "2d", 0, 0.5, 0.75], ["N", "8g", 0.2047, 0.2784, 0.6363]], "relaxed_in": "r²SCAN", "starting_structure": "a calculated one from the Alexandria database"}, "values": {"sites": {"Zn1": {"Vzz_1e21_V_per_m2": -0.3, "asymmetry": 0.0, "isotope": "67Zn", "quadrupole_coupling_size_MHz": 0.886, "highest_NQR_line_MHz": 0.266}, "Zn2": {"Vzz_1e21_V_per_m2": 7.59, "asymmetry": 0.0, "isotope": "67Zn", "quadrupole_coupling_size_MHz": 22.4, "highest_NQR_line_MHz": 6.72}, "Ga": {"Vzz_1e21_V_per_m2": -2.45, "asymmetry": 0.0, "Vzz_axis": "along c", "isotope": "69Ga", "quadrupole_coupling_size_MHz": 10.1, "highest_NQR_line_MHz": 5.06}, "P": {"Vzz_1e21_V_per_m2": -0.21, "asymmetry": 0.0}, "N": {"Vzz_1e21_V_per_m2": 3.55, "asymmetry": 0.44, "isotope": "14N", "quadrupole_coupling_size_MHz": 1.76, "highest_NQR_line_MHz": 1.51}}}, "ground_state": {"method": "r²SCAN", "program": "dft", "energy_above_hull_meV_per_atom": 12, "magnetic_order": "none"}, "notes_on_the_results": {"notes": ["By Löwdin's projections, Ga's p orbital along the axis of Vzz holds 0.53 electrons, and the two across it 0.52 each on average. These counts move charge from anions to cations, so they compare only between sites with like neighbours, and to about 0.03 electron. So small an imbalance says little about the gradient.", "The remaining notes are on the crystal's structure and ground state.", "The crystal lies 12 meV per atom above another structure of this formula, one from our own calculations in space group Pc."]}, "run_times": {"this_property": ["r²SCAN single point with electric field gradients (8 atoms, 432 k-points): 14 s on 4 vCPUs (Intel Xeon).", "r²SCAN single point (8 atoms, 432 k-points): 20 s on 4 vCPUs (Intel Xeon).", "Together these used 2.3 vCPU-minutes."]}}